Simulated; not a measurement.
{"material": "amorphous Ta₅₀Nb₃₀Bi₂₀ oxide", "nominal_atomic_percent": {"Bi": 6.06, "Nb": 9.09, "O": 69.7, "Ta": 15.15}, "how_its_cells_were_made": "The learned potential PET-MAD-S 1.6 cooled 6 melts of about 99 atoms (starting temperature 4200 to 4400 K) at 92 to 96 K/ps, with its pressure corrected to DFT's, to 45% of their starting temperature, and then to 300 K in a few ps. VASP, in r²SCAN+rVV10 without spin, then relaxed each glass's atoms and volume at 0 K. Springs kept the hot anions from pairing. So fast a quench leaves more disorder than a real glass has, and the composition may really crystallise or unmix.", "cell": "Number 6 of 6. One cell's values scatter about the glass's.", "atoms_in_the_cell": {"Bi": 6, "Nb": 9, "O": 69, "Ta": 15}, "structure": {"method": "A learned potential's quench, last relaxed in r²SCAN+rVV10 by our DFT code.", "cubic_cell_side_angstrom": 11.519, "positions_angstrom": {"Bi": [[3.74, 7.86, 2.74], [0.92, 3.17, 7.89], [4.87, 2.45, 7.75], [8.55, 4.01, 0.31], [2.87, 11.14, 7.26], [5.11, 10.34, 0.7]], "Nb": [[0.69, 6.98, 0.15], [11.32, 1.96, 11.17], [1.94, 10.51, 0.72], [8.23, 0.48, 10.75], [6.85, 6.81, 1.68], [3.54, 8.36, 9.77], [8.53, 3.88, 8.22], [1.81, 2.91, 3.06], [9.93, 1.27, 2.99]], "O": [[4.95, 5.92, 2.45], [0.19, 6.67, 4.22], [7.85, 7.61, 5.75], [5.64, 2.16, 5.8], [8.83, 6.01, 1.59], [9.29, 10.2, 6.67], [11.0, 9.26, 9.19], [3.23, 0.17, 0.28], [1.28, 11.37, 5.24], [2.02, 10.4, 9.4], [7.97, 10.91, 0.76], [4.42, 3.71, 11.44], [0.88, 8.64, 0.88], [7.15, 11.23, 9.46], [7.38, 9.81, 3.53], [5.59, 5.73, 5.38], [9.81, 8.3, 2.86], [8.04, 5.16, 6.89], [0.41, 5.41, 8.28], [9.96, 1.59, 1.02], [2.82, 1.69, 7.34], [6.55, 5.05, 0.82], [6.06, 2.64, 2.09], [0.13, 11.45, 7.54], [3.68, 4.25, 6.79], [4.0, 10.96, 5.15], [4.29, 9.0, 8.04], [9.93, 10.95, 2.57], [2.85, 6.56, 5.0], [7.31, 2.58, 8.1], [5.98, 0.42, 3.8], [0.42, 11.29, 11.38], [2.19, 9.07, 4.26], [11.51, 5.97, 1.64], [2.83, 1.42, 3.43], [10.67, 3.57, 10.81], [3.28, 9.07, 0.13], [4.71, 3.66, 3.82], [9.97, 0.51, 10.04], [7.31, 3.92, 4.46], [3.61, 10.14, 2.41], [8.26, 1.81, 3.39], [11.33, 9.15, 5.27], [1.37, 2.6, 0.66], [7.57, 2.12, 11.03], [10.28, 0.74, 4.86], [4.37, 6.89, 10.03], [10.84, 6.81, 10.46], [11.49, 2.52, 3.11], [10.18, 3.13, 7.95], [6.48, 10.08, 6.44], [1.21, 7.81, 7.13], [2.23, 3.68, 9.57], [2.17, 5.72, 0.08], [7.9, 8.3, 1.01], [1.22, 11.09, 2.39], [0.65, 1.58, 9.49], [5.04, 8.62, 4.23], [2.1, 3.96, 4.49], [9.32, 5.58, 4.32], [7.32, 8.68, 8.49], [1.66, 7.62, 9.84], [8.31, 4.72, 9.9], [9.92, 7.36, 7.68], [2.98, 4.0, 1.93], [7.17, 6.8, 3.43], [4.9, 0.14, 8.0], [5.21, 9.61, 10.19], [5.46, 8.24, 1.45]], "Ta": [[8.58, 8.52, 7.14], [2.57, 3.93, 11.33], [7.52, 5.68, 5.14], [2.51, 11.02, 3.85], [0.1, 7.15, 8.63], [5.9, 10.06, 8.44], [3.88, 4.95, 5.15], [8.58, 9.64, 2.18], [0.21, 10.9, 9.41], [1.24, 7.76, 5.24], [5.8, 10.24, 4.72], [10.16, 6.49, 2.92], [5.0, 4.14, 1.76], [6.3, 2.33, 4.05], [10.94, 10.87, 5.89]]}}, "density": {"method": "The volume that VASP's r²SCAN+rVV10 gave after the learned potential's quench.", "known_error": "It was 4% from the measured density (root mean square) in 45 oxide glasses and dense films.", "g_per_cm3": 6.42}, "thermal_conductivity": {"method": "Calculated by the harmonic theory of Allen and Feldman, in r²SCAN+rVV10 without spin, by our plane-wave PAW DFT code. That relaxed the cell's atoms again at its volume, to 0.003 eV/Å, and found its force constants by perturbation theory, at 500 eV and Γ. They were interpolated to 4×4×4 wavevectors, with the long-ranged forces of the Born charges. A mode's diffusivity sums its couplings to the others by the heat flux, and we gave that sum's delta function a Gaussian's standard deviation of 1 meV, which is four spacings of the lower half of the modes. The modes have Bose–Einstein statistics, and the structure is frozen at every temperature. Anharmonicity, the long free paths of sound waves, any electrons' heat and a film's interfaces are left out.", "known_error": "It usually reads low, and it failed its check on films. For about 55 bulk oxide glasses at room temperature, it gave a median 0.8 of the measured value, and 0.65 to 1.1 for eight in ten. About a quarter of those were measured as diffusivities, which we multiplied by our own heat capacities. For 19 oxide and nitride films the median was 0.8 too, but that range was 0.5 to 1.6, and it predicted the changes between one laboratory's films no better than assuming none. In–Zn and In–Ga–Zn oxides read 0.45 to 0.75, and no oxide of Hf or Zr could be checked. Other temperatures are nearly unchecked, and the cold values can be much lower still, as Si₃N₄'s was at 100 K.", "at_300_k_w_per_m_k": 0.59, "along_x_y_and_z_at_300_k_w_per_m_k": [0.651, 0.56, 0.558], "by_temperature_w_per_m_k": {"100 K": 0.326, "150 K": 0.429, "200 K": 0.5, "250 K": 0.552, "300 K": 0.59, "400 K": 0.64, "500 K": 0.669, "600 K": 0.688}}, "dielectric_response": {"method": "Perturbation theory in r²SCAN+rVV10 by our DFT code, on a shifted 2×2×2 mesh, with the ions' part from the harmonic modes at Γ. One soft mode can dominate that part in a cell.", "known_error": "These weren't themselves checked against measurements. In 356 oxide cells both constants were a median 2% above those of a method in VASP, whose static constant erred by about 25% against measured oxides. That one was 1.6 to 1.8 times too high for five of nine films with much La or Zr, and only 0.4 to 0.6 of the four highest measured constants, those of Nb₂O₅, SrTa₂O₆, LaLuO₃ and a bismuth borate.", "electronic_dielectric_constant": 4.2, "static_dielectric_constant": 19.4, "mean_born_charges_e": {"Bi": 4.43, "Nb": 5.37, "O": -2.43, "Ta": 6.2}}, "run_times": ["r²SCAN+rVV10 relaxation, perturbation theory with a field and Allen–Feldman sums in our DFT code (99 atoms): 618 s on 16 vCPUs (AMD EPYC)."]}